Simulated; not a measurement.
{"formula": "Ba6AsP2N", "space_group": "P2_1/c", "property": "band gap under pressure", "method": {"name": "r²SCAN+rVV10, from cells of slightly less and more volume with the shape and atoms relaxed, at 0 K", "program": "dft", "known_error": "In our tests of r²SCAN on nine mostly stiff crystals without moments, the gap's dE/d ln V was on average 1.0 eV from the measured one and its dE/dP 7 meV per GPa, though a soft crystal's error per GPa can be many times that."}, "caution": "Some of these results are doubtful; see the notes after them.", "values": {"gap_slope_with_pressure_meV_per_GPa": null, "gap_slope_with_log_volume_eV": null, "least_direct_gap_slope_with_log_volume_eV": null, "hydrostatic_bulk_modulus_GPa": 33.2}, "structure": {"cell": {"a": 7.65, "b": 8.227, "c": 13.309, "beta": 124.54}, "sites": [["Ba", "4e", 0.1355, 0.067, 0.2702], ["Ba", "4e", 0.2723, 0.6701, 0.0636], ["Ba", "4e", 0.4055, 0.2031, 0.072], ["As", "2a", 0, 0, 0], ["P", "4e", 0.2778, 0.0778, 0.7503], ["N", "2d", 0.5, 0, 0.5]], "relaxed_in": "r²SCAN+rVV10", "starting_structure": "a calculated one from the Alexandria database"}, "ground_state": {"method": "r²SCAN+rVV10", "program": "dft", "energy_above_hull_meV_per_atom": 80, "band_gap_eV": 0.83, "magnetic_order": "none"}, "notes_on_the_results": {"notes": ["With 2% less and more volume (steps of 0.02 in ln V), and the shape and atoms relaxed, the pressure changes by +0.69 and −0.64 GPa, which is a bulk modulus of 33.2 GPa. Each 1% of volume changes a by 0.30%, b by 0.13% and c by 0.36%, and the angles too.", "The r²SCAN+rVV10 gap changes by +2 meV when squeezed and by −16 meV when stretched. Those make no single slope. The squeezed side alone gives a dE/d ln V of −0.12 eV and the stretched side −0.79, and neither counts as a result.", "The least direct gap changes by +2 meV when squeezed and by −16 meV when stretched. Those make no single slope. The squeezed side alone gives a dE/d ln V of −0.12 eV and the stretched side −0.79, and neither counts as a result.", "The remaining notes are on the crystal's structure and ground state.", "At its size, the gap in r²SCAN+rVV10 is typically 20 to 40% too narrow, by our tests, and can be under half the real one."]}, "run_times": {"this_property": ["r²SCAN+rVV10 relaxation in a fixed cell, 9 runs (20 atoms, 60 k-points): from 25 s (3 steps) to 46 s (6 steps) on 16 vCPUs (AMD EPYC), summing to 4.8 min.", "r²SCAN+rVV10 single point with band energies, 3 runs (20 atoms, 36 k-points, bands at 47 k-points): 17 to 24 s each on 16 vCPUs (AMD EPYC), summing to 61 s.", "Together these used 94 vCPU-minutes."]}}